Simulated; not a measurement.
{"formula": "Zr3MnN", "space_group": "Cmcm", "property": "relaxed structure and formation energy", "method": {"name": "r²SCAN", "program": "dft", "known_error": "On magnetic metals in our tests, it missed measured formation enthalpies by 0.08 eV per atom and volumes by 2% on average. Its competing phases and elements may have used any of our builds. Put on one zero, their energies agreed within 0.13 meV per atom in nine of ten, but about one magnetic run in fifty ended in another state."}, "notes": ["A learned potential took the relaxation's first steps, and DFT finished it. No distortion of lower symmetry was looked for, except any that an order of spins or orbitals brings, so the crystal may be unstable against one.", "The hull is built from a list of measured and predicted phases of these elements, in the same method. Most of those were relaxed by a learned potential and then loosely by DFT, which in a few left the potential's cell as it was.", "In our tests the cohesive energies of 22 transition metals missed by 0.4 eV per atom on average, and a compound carries its elements' errors in proportion.", "The states at the Fermi level are averaged over about 0.1 eV.", "A label such as Zr1 counts that element's sites, in the structure's order.", "Our list of phases has no other structure of this formula, so none was compared.", "r²SCAN can give a metal moments that are too large, or that the real one lacks, and can choose the wrong order."], "structure": {"cell": {"a": 3.296, "b": 11.748, "c": 8.932}, "sites": [["Zr", "4c", 0, 0.0472, 0.25], ["Zr", "8f", 0, 0.3721, 0.0485], ["Mn", "4c", 0, 0.7442, 0.25], ["N", "4a", 0, 0, 0]], "relaxed_in": "r²SCAN", "before_relaxation": {"source": "a calculated one from the Alexandria database", "space_group": "Cmcm", "cell": {"a": 3.317, "b": 11.348, "c": 8.698}, "sites": [["Zr", "4c", 0, 0.0631, 0.25], ["Zr", "8f", 0, 0.3652, 0.0593], ["Mn", "4c", 0, 0.7427, 0.25], ["N", "4a", 0, 0, 0]]}}, "values": {"formation_energy_eV_per_atom": -0.85, "energy_above_hull_meV_per_atom": 30, "cohesive_energy_eV_per_atom": 5.87, "band_gap_eV": 0.0, "states_at_fermi_level_per_eV_per_atom": 0.69, "unenhanced_sommerfeld_coefficient_mJ_per_K2_per_mol_of_atoms": 1.64, "density_g_per_cm3": 6.58, "volume_Å3_per_atom": 17.29, "magnetic_order": "antiferromagnetic", "kind_of_order_is_decided_in_this_method": true, "net_moment_μB_per_formula_unit": 0.0, "dimensions_of_bonding": 3, "is_polar": false, "nearest_neighbours_Å": {"Zr–N": 2.27, "Zr–Mn": 2.84}, "neighbours": {"Zr1": "2 N at 2.30 Å (152° apart), 2 Mn at 2.84 Å and 10 Zr (4 at 3.19, 4 at 3.27 and 2 at 3.30 Å)", "Zr2": "2 N at 2.27 Å (93° apart), 3 Mn (2 at 2.87 and 1 at 3.00 Å) and 10 Zr at 3.13 to 3.60 Å", "Mn": "8 Zr (2 at 2.84, 4 at 2.87 and 2 at 3.00 Å) and 2 Mn at 3.30 Å", "N": "6 Zr (4 at 2.27 and 2 at 2.30 Å) [NZr₆ octahedron, angles 87 to 93°]"}, "lowest_mixture_of_other_formulas": [{"formula": "Zr2N", "space_group": "P4_2/mnm", "share_of_atoms": 0.45, "formation_energy_eV_per_atom": -1.38, "structure_is_from": "the Materials Project"}, {"formula": "ZrMn2", "space_group": "P6_3/mmc", "share_of_atoms": 0.3, "formation_energy_eV_per_atom": -0.171, "structure_is_from": "the Materials Project"}, {"formula": "Zr4N", "space_group": "Cmce", "share_of_atoms": 0.25, "formation_energy_eV_per_atom": -0.83, "structure_is_from": "Alexandria"}], "energy_above_that_mixture_meV_per_atom": 30}, "notes_on_the_results": {"notes": ["The formation energy is relative to ω-Zr (lower in r²SCAN than its usual form), antiferromagnetic δ-Mn (lower in r²SCAN than its usual form) and N₂ molecules."]}, "run_times": {"relaxation_and_ground_state": ["The learned potential PET-OMat, first guess at the structure, which DFT may not use (10 atoms): 12 s on 4 vCPUs (AMD EPYC).", "r²SCAN single point, 3 runs (10 atoms, spin-polarised): from 12 s (81 k-points) to 42 s (288 k-points, light settings) on 4 vCPUs, summing to 75 s.", "r²SCAN single point, 14 runs (spin-polarised): from 6 s (10 atoms, 324 k-points, light settings) to 43 s (40 atoms, 72 k-points, light settings) on 16 vCPUs (AMD EPYC), summing to 5.7 min.", "r²SCAN relaxation, 3 runs (spin-polarised): from 23 s (10 atoms, 288 k-points, 6 steps) to 50 s (20 atoms, 144 k-points, 5 steps) on 16 vCPUs (AMD EPYC), summing to 98 s.", "r²SCAN single point with band energies (10 atoms, 640 k-points, bands at 242 k-points, spin-polarised): 52 s on 16 vCPUs (AMD EPYC).", "Together these used 2.3 vCPU-hours."]}}